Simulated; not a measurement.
{"property": "XPS core-level shifts at a defect", "host": "orthorhombic Si₂N₂O", "formula": "Si2N2O", "space_group": "Cmc2_1", "defect": "B on a site of Si next to a vacancy of N", "symbol": "B_Si–v_N(0)", "charge": 0, "series": ["Core-level shifts of B in orthorhombic Si₂N₂O", "Core-level shifts of the host's atoms around a guest on a site of Si next to a vacancy of N in orthorhombic Si₂N₂O"], "method": "Every value is calculated by DFT, and not measured, in the plane-wave PAW program VASP 6.6.1. The cell has 160 sites, on a lattice from r²SCAN in our DFT code, with one mean-value k-point, a cutoff of 410 eV and the PAW files B_GW, N, O and Si_GW. The start is the lowest state of this charge in an earlier search of many sites, shapes and spins, in r²SCAN and HSE06. Its relaxation is in the meta-GGA r²SCAN, as a closed shell. That state's bonds, charges and core levels are used to choose at most three atoms, within 5.5 Å of the defect. On that structure, r²SCAN, the screened hybrid HSE06 and the GGA PBEsol give each one's binding energy as the difference of two total energies (ΔSCF), without and with a whole core hole. Its electron leaves the cell, the valence electrons relax, and the atoms and the other core electrons are held. The hole has no spin, and there is no spin–orbit coupling. Such an energy holds a constant of the PAW file, so only its shift is given, from a reference in the same supercell. Our own code aligns each cell with the perfect one by its far atoms' core levels, and takes out the potential of a charged defect's images, as Kumagai and Oba's point charges (Phys. Rev. B 89, 195205) in the crystal's calculated static permittivity. Bader charges are from critic2, with the smooth valence density summed in the whole density's basins, so they can differ from all-electron ones. The warm-ups start from neutral atoms' density, which in a charged cell draws a harmless warning from VASP's mixer (BRMIX).", "definitions": "A positive shift is to a higher binding energy. It's that between two peaks of one sample, with one Fermi level, in the limit of few defects. A defect that moves the Fermi level also moves all the peaks together, which isn't counted. A charged defect's own potential is counted, with no screening by free carriers or by a nearby defect of the other sign. The initial-state part is from the Kohn–Sham core level in the ground state, and the screening part is the rest, which is negative where the electrons screen the hole better than at the reference. The final state is the one that an SCF with a closed shell reached, and there are no satellites, widths or intensities. Few atoms lie beside a dilute defect, so a shift doesn't show that its peak could be seen. A small v is a vacancy.", "lab_check": "This method missed its lab check, whose mark was a mean miss of 25%. On 36 shifts of a host's atom with one or two known bonds changed, r²SCAN's mean miss was 0.63 eV, or 56% of the measured shifts' mean size (59% in HSE06 and 52% in PBEsol). Of the 34 that were measured at 0.3 eV or more, it gave 33 the right sign and 1 almost no shift, but it gave the smaller shift of Si–H in silicon the wrong sign. All are lines of O, C, Si, Ge or As, so no metal's line was checked, and none was measured at a lone defect in a bulk crystal. They are of the same bond at a surface, at an interface or in a film, where its strain, screening and charge differ. Our shift was too large in 13 of the 14 where our defect was charged (mostly O–H), and too small in 15 of the 22 where it was neutral. On 6 shifts between two forms of a guest, mostly in heavily doped or implanted samples, r²SCAN's mean miss was 2.55 eV (89%), with every sign right. Most of that miss is from two shifts in SiO₂ between forms of opposite charge, which it made about 2.5 times too large.", "known_error": "In our tests in r²SCAN, a cell about twice as large moved 35 shifts at 16 charged defects by a mean 0.02 eV (1.5% of their mean size) and at most 0.08, and 12 shifts at 6 neutral ones by a mean 0.04 eV (6%) and at most 0.15, at a deep defect in silicon. A cutoff of 600 eV with harder PAW files for the light elements moved 20 shifts by a mean 0.01 eV (0.7%). Like atoms' core levels in the perfect cells differ by up to 0.04 eV, and mostly by under 0.01, so a shift of under 0.1 eV means little. Searching 61 defects again, with three times the random moves, found a lower state at 7 of their 183 stable charges (4%).", "notes": ["In our test on one pair of gas molecules, the frozen core of this PAW file for B made the B 1s shift 7% larger than all-electron ΔSCF's in PySCF."], "lines": [{"line": "B 1s", "atom": "B1", "which": "the defect's own B", "neighbours_in_r²SCAN": "1 O at 1.38 Å and 2 N at 1.46 to 1.49 Å", "Bader_charge_in_r²SCAN_e": 2.28, "against": "the line of B_Si(-1) in the same crystal", "shift_eV": {"r²SCAN": 1.08, "HSE06": 1.14, "PBEsol": 0.94}, "agreement_between_methods": "The three methods agree on the sign. They span 0.20 eV, or 19% of their mean size.", "parts_in_r²SCAN_eV": {"initial_state": 1.0, "screening": 0.08}, "alignment_and_images_included_in_r²SCAN_eV": 0.51, "reference_sites_in_r²SCAN": [{"neighbours": "1 O at 1.48 Å and 3 N at 1.60 to 1.61 Å", "Bader_charge_e": 2.29}]}, {"line": "O 1s", "atom": "O2", "which": "the O whose bonds the defect changes most, or one of several such, which is on or near a site of its own, 1.4 Å from the nearest part of the defect", "neighbours_in_r²SCAN": "1 B at 1.38 Å and 1 Si at 1.65 Å", "Bader_charge_in_r²SCAN_e": -1.63, "against": "the line of O in the perfect crystal", "shift_eV": {"r²SCAN": 0.27, "HSE06": 0.29, "PBEsol": 0.26}, "agreement_between_methods": "The three methods agree on the sign. They span 0.03 eV, or 11% of their mean size.", "parts_in_r²SCAN_eV": {"initial_state": 0.31, "screening": -0.04}, "alignment_and_images_included_in_r²SCAN_eV": -0.09, "reference_sites_in_r²SCAN": [{"neighbours": "2 Si at 1.63 Å", "Bader_charge_e": -1.64}]}, {"line": "N 1s", "atom": "N3", "which": "the N whose bonds the defect changes most, or one of several such, which is on or near a site of its own, 1.5 Å from the nearest part of the defect", "neighbours_in_r²SCAN": "1 B at 1.46 Å and 2 Si at 1.74 Å", "Bader_charge_in_r²SCAN_e": -2.26, "against": "the line of N in the perfect crystal", "shift_eV": {"r²SCAN": 0.26, "HSE06": 0.26, "PBEsol": 0.25}, "agreement_between_methods": "The three methods agree on the sign. They span 0.01 eV, or 4% of their mean size.", "parts_in_r²SCAN_eV": {"initial_state": 0.33, "screening": -0.07}, "alignment_and_images_included_in_r²SCAN_eV": -0.09, "reference_sites_in_r²SCAN": [{"neighbours": "3 Si at 1.72 to 1.73 Å", "Bader_charge_e": -2.31}]}], "structure_in_r²SCAN": {"shape": "One B lies 0.57 Å from a 4-fold site of Si, with 1 O at 1.38 Å and 2 N at 1.46 to 1.49 Å. A 3-fold site of N is empty, 2.29 Å from the B.", "largest_force_eV_per_Å": 0.03, "triplet_above_the_closed_shell_at_this_structure_and_k_point_eV": 4.73, "nearest_and_most_shifted_atoms": {"columns": "atom, x, y and z (Å from the defect's middle), Bader charge (e), and initial-state shift (eV; B 1s, N 1s, O 1s and Si 2p) from its own site in the perfect crystal, or for one of the defect's own atoms from its reference", "rows": ["B1 0.601 -0.843 -0.490 +2.28 +1.00", "O2 1.759 -0.205 -0.088 -1.63 +0.31", "N3 -0.008 -1.851 0.377 -2.26 +0.33", "N4 0.041 -0.643 -1.858 -2.29 -0.04", "Si5 -0.956 0.840 2.017 +2.32 +0.09", "Si6 -0.948 2.266 -0.075 +2.38 +0.10", "Si7 0.348 -2.112 -2.710 +3.12 -0.09", "N8 -0.517 2.110 -1.767 -2.29 +0.15", "O9 -2.517 0.411 2.275 -1.64 +0.03", "O10 -2.542 2.617 0.008 -1.64 +0.02", "N11 -0.039 -0.443 2.811 -2.28 +0.16", "Si12 -0.976 -3.133 -0.303 +3.12 +0.03", "N13 -0.029 3.592 0.550 -2.31 +0.01", "Si14 3.383 -0.413 -0.284 +3.12 +0.21", "Si15 0.331 -1.969 2.084 +3.12 +0.11", "N16 -0.589 2.262 2.940 -2.31 -0.11", "Si17 -0.895 0.625 -2.568 +3.12 +0.13", "Si18 0.351 3.495 2.215 +3.13 -0.17", "N19 4.276 0.849 0.482 -2.31 +0.12"]}, "references": {"B_Si(-1)": "One B lies on a 4-fold site of Si, with 1 O at 1.48 Å and 3 N at 1.60 to 1.61 Å."}, "primitive_cell_Å": ["0.0000 0.0000 4.8559", "4.4423 2.7505 0.0000", "-4.4423 2.7505 0.0000"], "supercell_matrix": [[-2, 2, 1], [-2, -2, -1], [0, -2, 1]], "nearest_image_Å": 13.5}, "run_times": ["r²SCAN relaxation in VASP, with core levels and a triplet's single point, 2 runs (159 to 160 atoms): 1,153 to 1,324 s each on 16 vCPUs (AMD EPYC, Intel Xeon).", "r²SCAN relaxation of the perfect cell in VASP, with core levels (160 atoms): 292 s on 16 vCPUs (AMD EPYC).", "r²SCAN single point in VASP, and its Bader charges in critic2, 3 runs (159 to 160 atoms): 336 to 437 s each on 16 vCPUs (AMD EPYC, Intel Xeon).", "r²SCAN single points without a core hole and with each, in VASP, from a semilocal warm-up, 4 runs (159 to 160 atoms): 329 to 1,227 s each on 16 vCPUs (AMD EPYC).", "HSE06 single point without a core hole, in VASP, from a semilocal warm-up, 3 runs (159 to 160 atoms): 802 to 910 s each on 16 vCPUs (AMD EPYC).", "HSE06 single point with a core hole, in VASP, from a semilocal warm-up, 6 runs (159 to 160 atoms): 564 to 1,107 s each on 16 vCPUs (AMD EPYC, Intel Xeon).", "PBEsol single points without a core hole and with each, in VASP, from a semilocal warm-up, 4 runs (159 to 160 atoms): 149 to 488 s each on 16 vCPUs (AMD EPYC, Intel Xeon).", "PBEsol single point without a core hole, in VASP, from a semilocal warm-up (160 atoms): 70 s on 16 vCPUs (AMD EPYC)."]}